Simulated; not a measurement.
{"formula": "Ta2MoAu", "space_group": "P4/mmm", "property": "electric field gradients and quadrupole couplings", "method": {"name": "r²SCAN", "program": "dft", "known_error": "These runs use's own PAW data, which differ from the ground state's."}, "notes": ["The gradients are for atoms at rest. Vzz is the tensor's principal value of largest size. A coupling is the size of eQVzz/h, for the isotope's tabulated quadrupole moment Q (Stone, IAEA, INDC(NDS)-0833, 2021).", "Spin–orbit coupling is left out, which can move the gradients at and beside Ta and Au. In our tests it moved some heavy elements' by next to nothing, and Bi's in Bi₂Se₃ by over half."], "caution": "Some of these results are doubtful; see the notes after them.", "values": {"sites": {"Ta": {"Vzz_1e21_V_per_m2": 3.5, "asymmetry": 0.0, "isotope": "181Ta", "quadrupole_coupling_size_MHz": 268, "highest_NQR_line_MHz": 57.4}, "Mo": {"Vzz_1e21_V_per_m2": 6.85, "asymmetry": 0.0, "isotope": "95Mo", "quadrupole_coupling_size_MHz": 3.64, "highest_NQR_line_MHz": 1.09}, "Au": {"Vzz_1e21_V_per_m2": -13.1, "asymmetry": 0.0, "Vzz_axis": "along c (towards a neighbouring Mo)", "isotope": "197Au", "quadrupole_coupling_size_MHz": 173, "highest_NQR_line_MHz": 86.6}}}, "structure": {"cell": {"a": 3.308, "c": 6.271}, "sites": [["Ta", "2g", 0, 0, 0.2346], ["Mo", "1c", 0.5, 0.5, 0], ["Au", "1d", 0.5, 0.5, 0.5]], "relaxed_in": "r²SCAN", "starting_structure": "a calculated one from the Alexandria database"}, "ground_state": {"method": "r²SCAN", "program": "dft", "energy_above_hull_meV_per_atom": 71, "magnetic_order": "none"}, "notes_on_the_results": {"notes": ["By Löwdin's projections in the DFT code, Au's d orbitals hold 9.46 electrons, and dxy + dx²−y² − (dxz + dyz)/2 − dz² is +0.04, with z along the axis of Vzz. These counts move charge from anions to cations, so they compare only between sites with like neighbours, and to about 0.03 electron. A positive imbalance makes Vzz more positive, but uneven p orbitals, which aren't counted, often outweigh it.", "The gradient at Au is less sure than the known error says. Those of linear gold(I) were 11 to 38% too small, and those of square-planar gold(III) up to 1.9 mm/s off, most of all where the measured one is near zero.", "At Ta and Mo, a coarser mesh of k-points may change the gradient by up to a quarter, or by 0.04 × 10²¹ V/m² where it is small."]}, "run_times": {"this_property": ["r²SCAN single point with electric field gradients (4 atoms, 14,872 k-points): 1.9 min on 4 vCPUs (Intel Xeon).", "r²SCAN single point with electric field gradients on a coarser k-mesh as a check (4 atoms, 5,776 k-points): 77 s on 4 vCPUs (Intel Xeon).", "r²SCAN single point (4 atoms, 3,072 k-points): 39 s on 4 vCPUs (Intel Xeon).", "Together these used 15 vCPU-minutes."]}}